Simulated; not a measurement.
{"title": "Ca dissolved in Ni₂Al₃", "series": ["Ca in intermetallic compounds, on a host atom's site", "Guests in Ni₂Al₃, on the Al site", "Guests in Ni₂Al₃, on the Ni site"], "method": "Plane-wave PAW DFT in our DFT code, in a neutral periodic cell of the ideal crystal, of fixed size, at 0 K, with no zero-point energy or spin–orbit coupling. The learned potentials PET-MAD-S 1.6 and PET-OMat-S 1.0 proposed starting structures, and give none of the values. r²SCAN relaxed them with quicker settings: a 2×2×2 k-mesh, a smearing of 0.2 eV, coarser grids, larger cores for a host's late metals, and plane waves that fade out around 390 eV. r²SCAN's energies are single points at those structures, on a 6×6×6 mesh (interpolated from a coarser one) with that cutoff at 510 eV and a search for lower electronic and magnetic states, and are extrapolated from a smearing of 0.1 eV to none. PBEsol, RPBE and optB86b-vdW gave single points on the coarse mesh, with spin only where r²SCAN has moments and with those structures stretched to each one's own lattice, and take r²SCAN's correction for the mesh.", "definitions": "A solution energy is that of putting one guest atom in the crystal, and is positive where that costs energy. The guest comes from face-centred cubic Ca. A removed host atom goes to a reservoir at either of two limits. Each is where the host meets that pure element (face-centred cubic Ni; face-centred cubic Al) or, if that comes first, where the other element's vacancies cost nothing. Each method has its own limits, which are named as in r²SCAN. These are outer bounds, which ignore antisites, the host's other compounds and any that the guest would form. A relaxation volume is by how much the defect would swell the crystal at a fixed shape (which the bulk modulus also assumes), from the cell's pressure. The strain energy is roughly what that swelling would take off the solution energy, and hasn't been taken off. A route's highest saddle includes the making of any vacancy, and so is its activation energy in equilibrium, along its easiest direction. Routes and sites that aren't listed aren't compared, and may be lower.", "known_errors": "These solution energies haven't been checked against measurements. In compounds, activation energies were on average 51% off the measured ones, and 9 of 10 were too high. That misses our mark for the values. In tests, a final mesh 1.6 times as dense moved 9 solution energies by 0.03 eV on average (0.9% of their size, and 0.06 eV at most). Cells of twice the size moved 15 solution energies by 0.05 eV on average (1.4% of their size, and 0.19 eV at most). VASP in our DFT code's place moved 9 solution energies by 0.01 eV on average (0.3% of their size, and 0.03 eV at most).", "doubts": ["Some of these results are doubtful; see the notes after them."], "host": {"name": "Ni₂Al₃", "structure": "Ni₂Al₃ type", "space_group": "P-3m1 (164)", "r²SCAN lattice constants, Å": [4.005, 4.005, 4.869], "r²SCAN bulk modulus, GPa": 145, "supercell": "90 sites, at least 11.96 Å from their images", "formation energy, eV per atom": {"r²SCAN": -0.64, "PBEsol": -0.62, "RPBE": -0.6, "optB86b-vdW": -0.62}, "r²SCAN mean Bader charges, e": {"Ni": -2.75, "Al": 1.83}, "r²SCAN chemical potentials, in eV from the pure elements'": {"Ni-rich": {"Ni": 0.0, "Al": -1.06}, "Al-rich": {"Ni": -1.6, "Al": 0.0}}}, "sites": {"on the Ni site": {"solution energy, eV": {"against pure Ni": {"r²SCAN": 4.82, "PBEsol": 4.57, "RPBE": 4.46, "optB86b-vdW": 4.42}, "Ni-rich": {"r²SCAN": 4.82, "PBEsol": 4.57, "RPBE": 4.46, "optB86b-vdW": 4.42}, "Al-rich": {"r²SCAN": 3.22, "PBEsol": 3.02, "RPBE": 2.97, "optB86b-vdW": 2.88}}, "agreement": "r²SCAN, PBEsol, RPBE and optB86b-vdW put its value against pure Ni from 4.42 to 4.82 eV, a spread of 8% of r²SCAN's value.", "in r²SCAN": {"guest's nearest atoms' distances, Å": {"Al": [2.55, 2.78, 2.8, 2.8, 2.82, 2.87, 2.87, 2.88], "Ni": [2.89, 2.89, 2.92]}, "guest's Bader charge, e": 1.09, "guest's Bader volume, Å³": 12.7, "guest's moment, μB": 0.0, "relaxation volume, Å³": 22.3, "those distances in the perfect crystal, Å": {"Al": [2.42, 2.42, 2.42, 2.42, 2.44, 2.52, 2.52, 2.52], "Ni": [2.72, 2.72, 2.72]}, "guest's distance from the site, Å": 0.35, "largest move of a host atom, Å": 0.49, "strain energy of the fixed cell, eV": 0.19, "atoms around the guest (x y z from it, Å)": "Al 0.00 0.04 2.55; Al 0.00 -2.40 -1.40; Al -2.10 1.24 -1.38; Al 2.10 1.24 -1.37; Al 0.00 0.03 -2.82; Al -2.42 -1.36 0.72; Al 2.42 -1.36 0.72; Al 0.00 2.79 0.72; Ni -2.01 -1.13 -1.75; Ni 2.01 -1.13 -1.75; Ni 0.00 2.34 -1.74"}}, "on the Al site": {"solution energy, eV": {"against pure Al": {"r²SCAN": 2.63, "PBEsol": 2.38, "RPBE": 2.37, "optB86b-vdW": 2.23}, "Ni-rich": {"r²SCAN": 1.57, "PBEsol": 1.34, "RPBE": 1.38, "optB86b-vdW": 1.2}, "Al-rich": {"r²SCAN": 2.63, "PBEsol": 2.38, "RPBE": 2.37, "optB86b-vdW": 2.23}}, "agreement": "r²SCAN, PBEsol, RPBE and optB86b-vdW put its value against pure Al from 2.23 to 2.63 eV, a spread of 15% of r²SCAN's value.", "in r²SCAN": {"guest's nearest atoms' distances, Å": {"Ni": [2.49, 2.67, 2.68, 2.68, 2.68], "Al": [2.87, 2.87, 2.87, 3.04, 3.04, 3.04]}, "guest's Bader charge, e": 1.2, "guest's Bader volume, Å³": 12.0, "guest's moment, μB": 0.0, "relaxation volume, Å³": 13.6, "those distances in the perfect crystal, Å": {"Ni": [2.42, 2.44, 2.52, 2.52, 2.52], "Al": [2.73, 2.73, 2.73, 2.88, 2.88, 2.88]}, "guest's distance from the site, Å": 0.17, "largest move of a host atom, Å": 0.25, "strain energy of the fixed cell, eV": 0.07, "atoms around the guest (x y z from it, Å)": "Ni 0.00 0.00 2.49; Ni 0.00 0.00 -2.67; Ni 2.08 1.20 -1.19; Ni -2.08 1.20 -1.19; Ni 0.00 -2.40 -1.19; Al 0.00 -2.55 1.31; Al 2.21 1.28 1.31; Al -2.21 1.28 1.31; Al 2.01 -1.16 -1.96; Al 0.00 2.32 -1.96; Al -2.01 -1.16 -1.96", "each Wyckoff site's energy over the lowest, with the quicker settings, eV": [["1a", 0.25], ["2d", 0.0]]}}}, "compared": {"Ni-rich": {"lowest of these sites": {"r²SCAN": "Al site", "PBEsol": "Al site", "RPBE": "Al site", "optB86b-vdW": "Al site"}, "each route's highest saddle over the guest on its lowest site, or in a pair with a vacancy where that lies lower, eV": {"by Ni vacancies": {"r²SCAN": 5.56, "PBEsol": 5.4, "RPBE": 5.17, "optB86b-vdW": 5.33}, "by Al vacancies": {"r²SCAN": 2.94, "PBEsol": 2.7, "RPBE": 2.62, "optB86b-vdW": 2.56}}, "such a pair's depth under the lowest site, with its vacancy paid for and with no clusters, eV": {"on Al sites": {"r²SCAN": 0.21, "PBEsol": 0.14, "RPBE": 0.33, "optB86b-vdW": 0.16}}, "lowest of these routes": {"r²SCAN": "by Al vacancies", "PBEsol": "by Al vacancies", "RPBE": "by Al vacancies", "optB86b-vdW": "by Al vacancies"}}, "Al-rich": {"lowest of these sites": {"r²SCAN": "Al site", "PBEsol": "Al site", "RPBE": "Al site", "optB86b-vdW": "Al site"}, "each route's highest saddle over the guest on its lowest site, or in a pair with a vacancy where that lies lower, eV": {"by Ni vacancies": {"r²SCAN": 2.74, "PBEsol": 2.46, "RPBE": 2.3, "optB86b-vdW": 2.38}, "by Al vacancies": {"r²SCAN": 5.45, "PBEsol": 4.94, "RPBE": 4.71, "optB86b-vdW": 4.75}}, "such a pair's depth under the lowest site, with its vacancy paid for and with no clusters, eV": {"on Ni sites": {"r²SCAN": 1.66, "PBEsol": 1.33, "RPBE": 1.43, "optB86b-vdW": 1.33}}, "lowest of these routes": {"r²SCAN": "by Ni vacancies", "PBEsol": "by Ni vacancies", "RPBE": "by Ni vacancies", "optB86b-vdW": "by Ni vacancies"}}}, "notes_on_the_results": {"doubts": ["The route by Ni vacancies has doubts, which its own record lists.", "The route by Al vacancies has doubts, which its own record lists."]}, "run_times": ["r²SCAN relaxation of the perfect supercell, in our DFT code (90 atoms): 26 s on 16 vCPUs (AMD EPYC).", "r²SCAN single points at the full cutoff, on the fine mesh with a search for lower electronic states, and on the coarse mesh, in our DFT code, 3 runs (90 atoms): 25 to 31 s each on one H100.", "single points in PBEsol, RPBE, optB86b-vdW, in our DFT code, 3 runs (90 atoms): 9 to 15 s each on one H100.", "relaxations of a reference crystal or molecule in each functional, in our DFT code, 8 runs (1 to 5 atoms): 6 to 34 s each on 8 vCPUs (AMD EPYC, Intel Xeon).", "a search for single sites' forms with the learned potential PET-MAD-S 1.6, which only proposes structures, 2 runs (90 atoms): 81 to 91 s each on 4 vCPUs (AMD EPYC).", "r²SCAN relaxations of one site, in our DFT code, 2 runs (90 atoms): 28 to 82 s each on 8 vCPUs (AMD EPYC 9755)."]}